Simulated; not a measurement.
{"formula": "Cs2La2HfS6", "space_group": "C2/m", "property": "spin–orbit splittings at the band edges", "method": {"name": "r²SCAN with spin–orbit coupling", "program": "dft", "known_error": "In our tests on 11 semiconductors with no atom heavier than tellurium, r²SCAN's split-off energies were typically 5% under the measured ones (in Carrier and Wei, arXiv:cond-mat/0403409), while its gaps are usually too narrow, and its spin splittings have had only one test against measurement (Sakano et al., arXiv:1205.3005)."}, "notes": ["The bands, and so the gap, were made self-consistent with spin–orbit coupling, with no atom moved.", "The crystal has an inversion, which with time reversal keeps every level twofold, so no band's spins are split.", "Coordinates of k are in the reciprocal axes of the conventional cell.", "The remaining notes are on the crystal's structure and ground state.", "The gap in r²SCAN+rVV10 is typically 20 to 30% too narrow, by our tests."], "structure": {"cell": {"a": 7.138, "b": 12.196, "c": 8.476, "beta": 106.74}, "sites": [["Cs", "4g", 0, 0.172, 0], ["La", "4h", 0, 0.334, 0.5], ["Hf", "2c", 0, 0, 0.5], ["S", "4i", 0.2361, 0, 0.3207], ["S", "8j", 0.2127, 0.151, 0.6798]], "relaxed_in": "r²SCAN+rVV10", "starting_structure": "a calculated one from the Alexandria database"}, "values": {"r²SCAN_gap_without_the_coupling_eV": 2.69, "r²SCAN_gap_with_the_coupling_eV": 2.64, "valence_top_at": "Γ", "conduction_bottom_at": "zone-boundary point k = (0, 1, 0)", "valence_spin_splitting_meV": 0, "valence_spin_splitting_coefficient_α_eV_Å": 0, "conduction_spin_splitting_meV": 0, "conduction_spin_splitting_coefficient_α_eV_Å": 0}, "ground_state": {"method": "r²SCAN+rVV10", "program": "dft", "energy_above_hull_meV_per_atom": 48, "magnetic_order": "none"}, "notes_on_the_results": {"notes": ["Without the coupling, neither edge is a threefold level that lies clear of the other bands, so no split-off energy is given."]}, "run_times": {"this_property": ["r²SCAN single point, 2 runs (11 atoms): 7 s (24 k-points) and 12 s (108 k-points) on 4 vCPUs (AMD EPYC).", "r²SCAN single point with band energies (11 atoms, 24 k-points, bands at 77 k-points): 5 s on 16 vCPUs (AMD EPYC).", "r²SCAN single point with band energies (11 atoms, 24 k-points, bands at 20 k-points): 14 s on 4 vCPUs (AMD EPYC).", "r²SCAN+SOC single point with band energies (11 atoms, 24 k-points, with a search for the band edges over many further k-points): 25 s on 16 vCPUs (Intel Xeon).", "Together these used 10 vCPU-minutes."]}}